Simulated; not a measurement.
{"formula": "SrCuIn", "space_group": "C2/m", "property": "relaxed structure and formation energy", "method": {"name": "r²SCAN", "program": "dft", "known_error": "On alloys and other crystals with few anions or none in our tests, it missed measured formation enthalpies by 0.05 eV per atom and volumes by 1.5% on average. Its competing phases and elements may have used any of our builds. Put on one zero, their energies agreed within 0.13 meV per atom in nine of ten, but about one magnetic run in fifty ended in another state."}, "notes": ["A learned potential took the relaxation's first steps, and DFT finished it. No distortion of lower symmetry was looked for, except any that an order of spins or orbitals brings, so the crystal may be unstable against one.", "The hull is built from a list of measured and predicted phases of these elements, in the same method. Most of those were relaxed by a learned potential and then loosely by DFT, which in a few left the potential's cell as it was.", "In our tests the cohesive energies of 22 transition metals missed by 0.4 eV per atom on average, and a compound carries its elements' errors in proportion.", "The states at the Fermi level are averaged over about 0.1 eV.", "The formation energy is relative to fcc Sr (ferromagnetic in r²SCAN, unlike the real metal; the moments lower that metal by about 8 meV per Sr atom), fcc Cu and tetragonal In."], "structure": {"cell": {"a": 12.648, "b": 4.441, "c": 5.676, "beta": 101.52}, "sites": [["Sr", "4i", 0.1164, 0, 0.321], ["Cu", "4i", 0.2141, 0, 0.8859], ["In", "4i", 0.4026, 0, 0.1877]], "relaxed_in": "r²SCAN", "before_relaxation": {"source": "a calculated one from the Alexandria database", "space_group": "C2/m", "cell": {"a": 12.865, "b": 4.393, "c": 5.751, "beta": 100.22}, "sites": [["Sr", "4i", 0.1186, 0, 0.3236], ["Cu", "4i", 0.2175, 0, 0.8834], ["In", "4i", 0.4061, 0, 0.1883]]}}, "values": {"formation_energy_eV_per_atom": -0.324, "energy_above_hull_meV_per_atom": 54, "cohesive_energy_eV_per_atom": 3.02, "band_gap_eV": 0.0, "states_at_fermi_level_per_eV_per_atom": 0.57, "unenhanced_sommerfeld_coefficient_mJ_per_K2_per_mol_of_atoms": 1.33, "density_g_per_cm3": 5.66, "volume_Å3_per_atom": 26.03, "magnetic_order": "none", "dimensions_of_bonding": 3, "is_polar": false, "nearest_neighbours_Å": {"Cu–Cu": 2.64, "Cu–In": 2.64, "Sr–Cu": 2.97}, "neighbours": {"Sr": "4 Cu (1 at 2.97, 1 at 3.20 and 2 at 3.45 Å) and 6 In (2 at 3.46 and 4 at 3.61 Å)", "Cu": "2 Cu at 2.64 Å, 3 In (1 at 2.64 and 2 at 2.65 Å) and 4 Sr (1 at 2.97, 1 at 3.20 and 2 at 3.45 Å)", "In": "3 Cu (1 at 2.64 and 2 at 2.65 Å), 6 Sr (2 at 3.46 and 4 at 3.61 Å) and 1 In at 3.56 Å"}, "shortest_distances_of_other_pairs_Å": {"Sr–Sr": 3.9}, "lowest_mixture_of_other_formulas": [{"formula": "SrIn", "space_group": "Fdd2", "share_of_atoms": 0.564, "formation_energy_eV_per_atom": -0.564, "structure_is_from": "the Materials Project"}, {"formula": "SrCu13", "space_group": "Fm-3c", "share_of_atoms": 0.359, "formation_energy_eV_per_atom": -0.031, "structure_is_by_analogy": true}, {"formula": "SrIn2", "space_group": "P6_3/mmc", "share_of_atoms": 0.077, "formation_energy_eV_per_atom": -0.621, "structure_is_from": "the Materials Project"}], "energy_above_that_mixture_meV_per_atom": 54}, "notes_on_the_results": {"notes": ["Another structure of this formula, one built by analogy with a form of SrAuIn, in space group Pnma, lies 13 meV per atom above the crystal.", "No lower state came from starting with parallel spins."]}, "run_times": {"relaxation_and_ground_state": ["The learned potential PET-MAD, first guess at the structure, which DFT may not use (6 atoms): 9 s on 4 vCPUs (AMD EPYC).", "r²SCAN single point, 4 runs (6 atoms): from 10 s (240 k-points, light settings) to 20 s (240 k-points, spin-polarised, light settings) on 4 vCPUs (AMD EPYC), summing to 63 s.", "r²SCAN single point (6 atoms, 672 k-points): 9 s on 16 vCPUs (AMD EPYC).", "r²SCAN relaxation (6 atoms, 240 k-points, 5 steps): 10 s on 16 vCPUs (AMD EPYC).", "r²SCAN single point with band energies (6 atoms, 288 k-points, bands at 404 k-points): 11 s on 16 vCPUs (AMD EPYC).", "Together these used 13 vCPU-minutes."]}}